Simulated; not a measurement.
{"subject": "A step of wet etching: the Si–O bond of Si(OH)₂F–OSiH₃, attacked in water by H₂SO₄, with 3 further water molecules", "context": "The cluster is a free molecule that stands for one site of SiO₂, with no lattice to hold it. The etchant is met in hot sulfuric acid. Clusters and etchants are crossed systematically, so this needn't be a workable etch, and one step's rate isn't a film's etch rate.", "cluster_smiles": "O[Si:1](O)(F)[O:2][SiH3]", "etchant_smiles": "[OH:3]S(O)(=O)=O", "numbered_atoms": "1 is the centre, 2 leaves it, and 3 or an atom like it attacks. Protons on N, O, S and halogens are free to move, so the names are of the starting forms.", "total_charge": 0, "method": {"search": "A learned potential (OrbMol-v2), with a correction for the solvent that we fitted to DFT, searched at random for the complexes, intermediates and saddles, with protons passing directly or by way of the other molecules. It kept only paths on which the named etchant breaks the named bond, though a water may bind the centre too, and which leave the cluster's other bonds whole. So an attack by another of the molecules, on another bond or on a capping group may be faster. Most of that search ran on a quicker network that we taught to copy the potential, which then refined the lowest. All structures are closed shells, so no path by way of radicals, or of the solid's own electrons and holes, was searched.", "structures_and_vibrations": "B3LYP-D4 in PySCF, in a C-PCM continuum of water with SMD's radii (but at least 2 Å for metals), then converged the lowest candidates, followed each saddle downhill to both its ends by relaxations in short steps, and gave the vibrations, by differences of its forces. Its basis is def2-SVP on H to F, and def2-TZVP on heavier atoms without the main groups' f functions, with diffuse functions on N, chalcogens and halogens. Every structure, vibration and energy here is from DFT or beyond. ", "energies": "Final energies are single points by PySCF, in the def2-TZVPD basis with density fitting, in SMD's continuum of water at 25 °C, with SMD18's radii for Br and I and at least 2 Å for each metal. Elements past Kr have def2's scalar-relativistic core potentials, and there is no other relativity, no spin–orbit coupling and no counterpoise correction. The second continuum is C-PCM, with 1.2 times the van der Waals radii (1.32 Å for H, and at least 2.4 Å for metals) and no surface tensions. The values in a vacuum are on the same structures. There most ions with two or more negative charges don't bind their last electrons, which only the basis holds in. CCSD(T) is a composite estimate of its basis limit in a vacuum, with ωB97M-V's solvation energy added: Hartree–Fock in quadruple zeta, MP2's correlation extrapolated from triple and quadruple zeta (both by PySCF), and Psi4's DLPNO-CCSD(T) less its local MP2 in triple zeta, with its normal cut-offs, but for a tight one on pairs and looser ones on triples. The bases are jun-cc-pV(n+d)Z for H, B to F and Al to Cl, cc-pwCVnZ for the d block, and aug-cc-pwCVnZ less its highest diffuse shell for the heavier p block, with core potentials from Cu on. The d block's outer cores and the heavier p block's d shells are correlated, and other cores are frozen. On 14 small reactions of ours, the local approximation was 0.014 eV (0.6% of their mean size) from canonical CCSD(T) on average, and at most 0.04 eV (3%), and bound every complex a little too weakly.", "charges_and_bond_orders": "Charges, Wiberg's bond orders (both in intrinsic atomic orbitals) and frontier levels are ωB97M-V's in SMD. Atoms are numbered by their lines in that point's own structure, and angles are in degrees.", "free_energies": "A free energy adds to each method's energy the zero-point and thermal terms of a rigid rotor and harmonic oscillator, with Grimme's free-rotor entropy for soft modes, at 1 mol/L. Each state is the lowest arrangement that was found for it, with no symmetry number or entropy of conformers, so values are for one bond. Changes of conformer and of hydrogen bonds, the moves of protons away from an intermediate's centre or within the reactants' and products' complexes, and a metal's uptake of water are all taken to be fast.", "barriers_and_rates": "The barrier is the largest rise in free energy along the path, from the separate reactants, their complex, or any intermediate that is reached before that rise's top. B3LYP-D4, with estimated thermal terms, judges which minima off the path are so reached. But where such a minimum seemed deep enough to raise the barrier, and its way in lay within about 30 kJ/mol of that top, ωB97M-V at 25 °C settles it for all methods. Every method's barrier is along the path that is lowest by ωB97M-V, which needn't be its own lowest. Rates are Eyring's, with no tunnelling or recrossing. The continuum is that of pure water at 25 °C at every temperature, which is a rough stand-in for a hot or concentrated bath, and its own entropy is counted in the energy. Bringing molecules together costs a gas's entropy here, so a barrier from the separate reactants probably grows too fast with temperature, by roughly 15 kJ/mol in 100 K, and these rates give no reliable activation energy."}, "known_errors": "These calculations missed their check against measurements, in every method. On 31 measured rates of molecules in water, ωB97M-V's barriers are 13 kJ/mol (17%) off on average, which is over a hundredfold in rate. It orders 49 of 53 clearly different pairs of molecules' rates rightly, but its differences are about as far off as the measured ones are large. Against 19 etch rates of Si, Ge and their compounds, each taken as one site's barrier, it's 27 kJ/mol (30%) off, and orders only 16 of 21 clear pairs rightly, so it doesn't predict selectivities. Its 22 activation energies are 30 kJ/mol (51%) too low on average. No molecule tested an oxidation, fluoride's attack on Si, or any bond of Si or Ge but Si–O, and nothing tested HfO₂, ZrO₂, a low-k film or any III–V compound but AlN. For Si–O bonds, ωB97M-V's barriers are 13 kJ/mol (19%) too high on average for four methylsiloxanes with H₃O⁺ and OH⁻, but 30 (30%) too low against six etch rates of silica. In our own tests, three new searches in place of the one, with an earlier and less thorough way of following them up, moved 102 barriers by 4 kJ/mol (6%) on average, 13 of them by over 10, and by at most 26. Converging and vibrating the structures again in a triple-zeta basis on every atom moved 21 smaller cases' barriers by 1.2 kJ/mol (1.4%) on average, and by at most 4. The forces leave out the grid's response. Adding it, on a finer grid, moved 34 structures' free energies by 0.3 kJ/mol on average (0.4% of a typical barrier), and by at most 3.", "separate_reactants": {"about": "The zero of every level is the cluster alone at 1 mol/L, and the etchant together with its waters at 1 mol/L, each in the continuum. That leaves out the coming together of HSO₄⁻ and H₃O⁺ from a dilute bath, whose free energy is +21 kJ/mol by ωB97M-V at 1 mol/L, from three waters round each.", "cluster": {"centre": "Si2", "centre's_charge": 2.03, "centre's_neighbours": [{"atoms": "Si2–O5", "group": "O(Si), which leaves", "length_ang": 1.601, "bond_order": 0.75, "charge": -1.02, "hydrogen_bonds_accepted": 0}, {"atoms": "Si2–O1", "group": "OH", "length_ang": 1.622, "bond_order": 0.77, "charge": -0.91, "hydrogen_bonds_accepted": 0, "angle_from_the_leaving_atom": 113}, {"atoms": "Si2–O3", "group": "OH", "length_ang": 1.62, "bond_order": 0.77, "charge": -0.91, "hydrogen_bonds_accepted": 0, "angle_from_the_leaving_atom": 109}, {"atoms": "Si2–F4", "group": "F", "length_ang": 1.611, "bond_order": 0.62, "charge": -0.59, "hydrogen_bonds_accepted": 0, "angle_from_the_leaving_atom": 107}], "highest_filled_eV": -11.373, "lowest_empty_eV": 0.613, "imaginary_modes_counted_as_real_per_cm": ["38i"]}, "etchant_with_its_waters": {"molecules": "HSO₄⁻ + H₃O⁺ + 2 H₂O", "highest_filled_eV": -10.471, "imaginary_modes_counted_as_real_per_cm": ["7i"]}}, "mechanism": "associative: the centre takes a new group, and the bond breaks afterwards", "lowest_path_found": [{"point": "the reactants' complex", "molecules": "Si₂H₅O₃F + HSO₄⁻ + H₃O⁺ + 2 H₂O", "free_energy_at_25_C_kJ_per_mol": {"ωB97M-V": 23.9, "PBE0-D3(BJ)": 18.2, "r²SCAN-D4": 18.8, "LC-ωPBE-D3(BJ)": 24.3, "ωB97M-V in C-PCM": 17.2}, "energy_without_thermal_terms_by_ωB97M-V_kJ_per_mol": -46.2, "centre": "Si2", "centre's_charge": 2.02, "centre's_neighbours": [{"atoms": "Si2–O5", "group": "O(Si), which leaves", "length_ang": 1.598, "bond_order": 0.77, "charge": -1.01, "hydrogen_bonds_accepted": 0}, {"atoms": "Si2–O1", "group": "OH", "length_ang": 1.64, "bond_order": 0.72, "charge": -0.87, "hydrogen_bonds_accepted": 1, "angle_from_the_leaving_atom": 114}, {"atoms": "Si2–O3", "group": "OH", "length_ang": 1.613, "bond_order": 0.78, "charge": -0.9, "hydrogen_bonds_accepted": 1, "angle_from_the_leaving_atom": 110}, {"atoms": "Si2–F4", "group": "F", "length_ang": 1.603, "bond_order": 0.64, "charge": -0.58, "hydrogen_bonds_accepted": 0, "angle_from_the_leaving_atom": 107}]}, {"point": "saddle 1", "what": "Between the two ends of its descents, Si2–O10 forms.", "unstable_mode_per_cm": "110i", "that_mode_mostly_changes": ["Si2–O10"], "free_energy_at_25_C_kJ_per_mol": {"ωB97M-V": 41.9, "PBE0-D3(BJ)": 47.7, "r²SCAN-D4": 44.6, "LC-ωPBE-D3(BJ)": 46.8, "ωB97M-V in C-PCM": 31.9}, "energy_without_thermal_terms_by_ωB97M-V_kJ_per_mol": -29.8, "centre": "Si2", "centre's_charge": 1.97, "centre's_neighbours": [{"atoms": "Si2–O5", "group": "O(Si), which leaves", "length_ang": 1.618, "bond_order": 0.74, "charge": -1.02, "hydrogen_bonds_accepted": 0}, {"atoms": "Si2–O1", "group": "OH", "length_ang": 1.654, "bond_order": 0.7, "charge": -0.86, "hydrogen_bonds_accepted": 1, "angle_from_the_leaving_atom": 117}, {"atoms": "Si2–O3", "group": "OH", "length_ang": 1.65, "bond_order": 0.72, "charge": -0.88, "hydrogen_bonds_accepted": 1, "angle_from_the_leaving_atom": 117}, {"atoms": "Si2–F4", "group": "F", "length_ang": 1.642, "bond_order": 0.58, "charge": -0.61, "hydrogen_bonds_accepted": 0, "angle_from_the_leaving_atom": 100}, {"atoms": "Si2–O10", "group": "O(S)", "length_ang": 2.229, "bond_order": 0.21, "charge": -0.96, "hydrogen_bonds_accepted": 0, "angle_from_the_leaving_atom": 82}]}, {"point": "intermediate 1", "what": "an adduct", "molecules": "Si₂H₆SO₇F⁻ + H₃O⁺ + 2 H₂O", "free_energy_at_25_C_kJ_per_mol": {"ωB97M-V": 39.4, "PBE0-D3(BJ)": 43.4, "r²SCAN-D4": 40.8, "LC-ωPBE-D3(BJ)": 41.7, "ωB97M-V in C-PCM": 28.5}, "energy_without_thermal_terms_by_ωB97M-V_kJ_per_mol": -33.3, "centre": "Si2", "centre's_charge": 1.94, "centre's_neighbours": [{"atoms": "Si2–O5", "group": "O(Si), which leaves", "length_ang": 1.635, "bond_order": 0.71, "charge": -1.02, "hydrogen_bonds_accepted": 0}, {"atoms": "Si2–O1", "group": "OH", "length_ang": 1.67, "bond_order": 0.68, "charge": -0.85, "hydrogen_bonds_accepted": 1, "angle_from_the_leaving_atom": 118}, {"atoms": "Si2–O3", "group": "OH", "length_ang": 1.667, "bond_order": 0.7, "charge": -0.88, "hydrogen_bonds_accepted": 1, "angle_from_the_leaving_atom": 118}, {"atoms": "Si2–F4", "group": "F", "length_ang": 1.672, "bond_order": 0.54, "charge": -0.63, "hydrogen_bonds_accepted": 0, "angle_from_the_leaving_atom": 96}, {"atoms": "Si2–O10", "group": "O(S)", "length_ang": 1.961, "bond_order": 0.35, "charge": -0.93, "hydrogen_bonds_accepted": 0, "angle_from_the_leaving_atom": 87}]}, {"point": "saddle 2", "what": "Between the two ends of its descents, H24 moves from O13 to O5.", "unstable_mode_per_cm": "497i", "that_mode_mostly_changes": ["O5–H24", "O13–H24"], "free_energy_at_25_C_kJ_per_mol": {"ωB97M-V": 71.1, "PBE0-D3(BJ)": 68.0, "r²SCAN-D4": 61.3, "LC-ωPBE-D3(BJ)": 66.2, "ωB97M-V in C-PCM": 76.1}, "energy_without_thermal_terms_by_ωB97M-V_kJ_per_mol": 3.5, "centre": "Si2", "centre's_charge": 1.93, "centre's_neighbours": [{"atoms": "Si2–O5", "group": "O(Si), which leaves", "length_ang": 1.813, "bond_order": 0.46, "charge": -0.93, "hydrogen_bonds_accepted": 1}, {"atoms": "Si2–O1", "group": "OH", "length_ang": 1.682, "bond_order": 0.66, "charge": -0.84, "hydrogen_bonds_accepted": 1, "angle_from_the_leaving_atom": 88}, {"atoms": "Si2–O3", "group": "OH", "length_ang": 1.655, "bond_order": 0.73, "charge": -0.9, "hydrogen_bonds_accepted": 0, "angle_from_the_leaving_atom": 88}, {"atoms": "Si2–F4", "group": "F", "length_ang": 1.694, "bond_order": 0.53, "charge": -0.64, "hydrogen_bonds_accepted": 0, "angle_from_the_leaving_atom": 178}, {"atoms": "Si2–O10", "group": "O(S)", "length_ang": 1.699, "bond_order": 0.6, "charge": -0.95, "hydrogen_bonds_accepted": 0, "angle_from_the_leaving_atom": 87}], "other_changing_bonds": [{"atoms": "O5–H24", "length_ang": 1.241, "bond_order": 0.38}, {"atoms": "O13–H24", "length_ang": 1.18, "bond_order": 0.45}], "other_imaginary_modes_counted_as_real_per_cm": ["18i"]}, {"point": "intermediate 2", "what": "an adduct", "molecules": "Si₂H₆SO₇F⁻ + H₃O⁺ + 2 H₂O", "free_energy_at_25_C_kJ_per_mol": {"ωB97M-V": 66.9, "PBE0-D3(BJ)": 68.7, "r²SCAN-D4": 65.4, "LC-ωPBE-D3(BJ)": 67.9, "ωB97M-V in C-PCM": 66.1}, "energy_without_thermal_terms_by_ωB97M-V_kJ_per_mol": -11.5, "centre": "Si2", "centre's_charge": 1.94, "centre's_neighbours": [{"atoms": "Si2–O5", "group": "OH(Si), which leaves", "length_ang": 1.917, "bond_order": 0.37, "charge": -0.83, "hydrogen_bonds_accepted": 0}, {"atoms": "Si2–O1", "group": "OH", "length_ang": 1.67, "bond_order": 0.69, "charge": -0.86, "hydrogen_bonds_accepted": 1, "angle_from_the_leaving_atom": 86}, {"atoms": "Si2–O3", "group": "OH", "length_ang": 1.647, "bond_order": 0.74, "charge": -0.89, "hydrogen_bonds_accepted": 0, "angle_from_the_leaving_atom": 84}, {"atoms": "Si2–F4", "group": "F", "length_ang": 1.67, "bond_order": 0.55, "charge": -0.62, "hydrogen_bonds_accepted": 0, "angle_from_the_leaving_atom": 179}, {"atoms": "Si2–O10", "group": "O(S)", "length_ang": 1.68, "bond_order": 0.63, "charge": -0.95, "hydrogen_bonds_accepted": 0, "angle_from_the_leaving_atom": 85}]}, {"point": "saddle 3", "what": "Between the two ends of its descents, Si2–O5 breaks.", "unstable_mode_per_cm": "119i", "that_mode_mostly_changes": ["Si2–O5"], "free_energy_at_25_C_kJ_per_mol": {"ωB97M-V": 68.4, "PBE0-D3(BJ)": 71.0, "r²SCAN-D4": 67.2, "LC-ωPBE-D3(BJ)": 71.7, "ωB97M-V in C-PCM": 63.2}, "energy_without_thermal_terms_by_ωB97M-V_kJ_per_mol": -5.0, "centre": "Si2", "centre's_charge": 1.96, "centre's_neighbours": [{"atoms": "Si2–O5", "group": "OH(Si), which leaves", "length_ang": 2.221, "bond_order": 0.22, "charge": -0.86, "hydrogen_bonds_accepted": 0}, {"atoms": "Si2–O1", "group": "OH", "length_ang": 1.654, "bond_order": 0.71, "charge": -0.86, "hydrogen_bonds_accepted": 1, "angle_from_the_leaving_atom": 80}, {"atoms": "Si2–O3", "group": "OH", "length_ang": 1.626, "bond_order": 0.79, "charge": -0.89, "hydrogen_bonds_accepted": 0, "angle_from_the_leaving_atom": 84}, {"atoms": "Si2–F4", "group": "F", "length_ang": 1.636, "bond_order": 0.58, "charge": -0.61, "hydrogen_bonds_accepted": 0, "angle_from_the_leaving_atom": 178}, {"atoms": "Si2–O10", "group": "O(S)", "length_ang": 1.659, "bond_order": 0.65, "charge": -0.95, "hydrogen_bonds_accepted": 0, "angle_from_the_leaving_atom": 80}]}, {"point": "the products' complex", "molecules": "SiH₂SO₆F⁻ + SiH₄O + H₃O⁺ + 2 H₂O", "free_energy_at_25_C_kJ_per_mol": {"ωB97M-V": 45.6, "PBE0-D3(BJ)": 39.9, "r²SCAN-D4": 39.3, "LC-ωPBE-D3(BJ)": 47.4, "ωB97M-V in C-PCM": 40.6}, "energy_without_thermal_terms_by_ωB97M-V_kJ_per_mol": -23.5, "centre": "Si2", "centre's_charge": 2.01, "centre's_neighbours": [{"atoms": "Si2–O5", "group": "OH(Si), which leaves", "length_ang": 3.61, "bond_order": 0, "charge": -0.88, "hydrogen_bonds_accepted": 1}, {"atoms": "Si2–O1", "group": "OH", "length_ang": 1.617, "bond_order": 0.78, "charge": -0.9, "hydrogen_bonds_accepted": 1}, {"atoms": "Si2–O3", "group": "OH", "length_ang": 1.603, "bond_order": 0.82, "charge": -0.92, "hydrogen_bonds_accepted": 0}, {"atoms": "Si2–F4", "group": "F", "length_ang": 1.597, "bond_order": 0.64, "charge": -0.58, "hydrogen_bonds_accepted": 0}, {"atoms": "Si2–O10", "group": "O(S)", "length_ang": 1.656, "bond_order": 0.67, "charge": -0.95, "hydrogen_bonds_accepted": 0}]}], "barrier": {"at_25_C_kJ_per_mol": {"ωB97M-V": 71.1, "PBE0-D3(BJ)": 71.0, "r²SCAN-D4": 67.2, "LC-ωPBE-D3(BJ)": 71.7, "ωB97M-V in C-PCM": 76.1}, "range_over_the_methods_kJ_per_mol": 8.9, "that_range_as_percent_of_ωB97M-V's_barrier": 13, "by_ωB97M-V_it_runs": "from the separate reactants to saddle 2", "its_parts_by_ωB97M-V_kJ_per_mol": {"energy_in_a_vacuum": -12.1, "the_continuum": 15.6, "zero_point_energy": 5.8, "thermal_enthalpy": -5.0, "minus_T_times_entropy": 66.8}, "the_same_rise_by_the_structures'_B3LYP-D4_kJ_per_mol": 64.0}, "rates": [{"celsius": 25, "barrier_by_ωB97M-V_kJ_per_mol": 71.1, "log10_of_the_rate_per_second_with_1_mol_per_L_of_etchant_with_its_parts_together": {"ωB97M-V": 0.3, "PBE0-D3(BJ)": 0.4, "r²SCAN-D4": 1.0, "LC-ωPBE-D3(BJ)": 0.2, "ωB97M-V in C-PCM": -0.5}}, {"celsius": 80, "barrier_by_ωB97M-V_kJ_per_mol": 83.2, "log10_of_the_rate_per_second_with_1_mol_per_L_of_etchant_with_its_parts_together": {"ωB97M-V": 0.6, "PBE0-D3(BJ)": 0.7, "r²SCAN-D4": 1.2, "LC-ωPBE-D3(BJ)": 0.5, "ωB97M-V in C-PCM": -0.2}}, {"celsius": 160, "barrier_by_ωB97M-V_kJ_per_mol": 100.6, "log10_of_the_rate_per_second_with_1_mol_per_L_of_etchant_with_its_parts_together": {"ωB97M-V": 0.8, "PBE0-D3(BJ)": 1.0, "r²SCAN-D4": 1.4, "LC-ωPBE-D3(BJ)": 0.9, "ωB97M-V in C-PCM": 0.2}}], "net_reaction": {"about": "That bond's reaction with the neutral reagent, between separate molecules in the continuum with no explicit water, each at 1 mol/L but for water, which is pure. Against eight measured equilibria, ωB97M-V's net reactions are 28 kJ/mol (109%) too favourable for the four in which HF replaces a borate's OH, and 6 (47%) off on average for the rest.", "smiles": "O=S(=O)(O)O + O[Si](O)(F)O[SiH3] >> O=S(=O)(O)O[Si](O)(O)F + O[SiH3]", "free_energy_at_25_C_kJ_per_mol": {"ωB97M-V": 29.2, "PBE0-D3(BJ)": 29.4, "r²SCAN-D4": 28.7, "LC-ωPBE-D3(BJ)": 29.4, "CCSD(T)": 30.2, "ωB97M-V in C-PCM": 29.9}, "energy_without_thermal_terms_by_ωB97M-V_kJ_per_mol": 27.2}, "other_saddles_or_held_points": {"about": "These are the structures' own B3LYP-D4 energies, with no thermal terms, above the reactants' complex. None is on the paths above.", "list": [{"between": ["the reactants' complex", "an adduct"], "is_a_saddle": true, "energy_kJ_per_mol": 51.6, "changing_bonds_ang": ["Si–O 1.93", "O–H 1.24", "O–H 1.17"]}, {"between": ["intermediate 1", "an adduct"], "is_a_saddle": true, "energy_kJ_per_mol": 76.2, "changing_bonds_ang": ["O–H 1.44", "O–H 1.06"]}]}, "starts_in_the_search": 10314, "series": ["Si–OSiH₃, with OH or F on the centre, in which what changes is the number of F groups on the centre", "Si(OH)₂F–OSiH₃ with each etchant"], "structures_ang": {"the separate cluster": ["O -0.941 -0.602 2.108", "Si -0.196 0.343 1.020", "O 1.367 0.497 1.417", "F -0.907 1.789 1.046", "O -0.298 -0.211 -0.478", "Si 0.208 -0.415 -2.037", "H -1.900 -0.738 2.070", "H 1.624 0.772 2.311", "H -0.472 0.583 -2.893", "H -0.159 -1.785 -2.459", "H 1.676 -0.231 -2.105"], "the reactants' complex": ["O -0.929 -0.972 1.878", "Si -0.331 0.545 2.047", "O -0.672 1.365 0.700", "F -1.056 1.209 3.313", "O 1.241 0.588 2.332", "Si 2.791 0.028 2.179", "O 2.784 0.781 -2.551", "S 1.521 0.528 -1.894", "O 1.294 1.820 -0.996", "O 1.564 -0.616 -0.961", "O 0.378 0.436 -2.804", "O -2.920 1.047 -0.505", "O -0.475 -2.119 -0.466", "O -1.925 -0.906 -2.178", "H -0.954 -1.586 2.631", "H -1.577 1.277 0.233", "H 3.454 0.222 3.489", "H 3.491 0.810 1.139", "H 2.767 -1.410 1.834", "H -1.172 -1.760 -1.132", "H 0.513 1.693 -0.375", "H -3.197 1.831 -1.005", "H 0.374 -1.602 -0.697", "H -2.709 0.362 -1.183", "H -0.735 -1.787 0.445", "H -1.158 -0.416 -2.563", "H -2.363 -1.368 -2.910"], "saddle 1": ["O -1.554 -0.689 1.134", "Si -1.086 0.817 1.635", "O -1.543 2.132 0.748", "F -2.124 0.986 2.896", "O 0.323 0.913 2.424", "Si 1.960 0.923 2.188", "O 1.556 0.924 -2.119", "S 0.278 1.130 -1.468", "O 0.172 2.698 -1.226", "O 0.256 0.527 -0.122", "O -0.877 0.744 -2.267", "O 2.104 -1.845 -1.010", "O -0.337 -2.452 -0.402", "O -1.483 -1.947 -2.616", "H -2.251 -1.110 1.663", "H -2.240 2.691 1.126", "H 2.558 1.142 3.526", "H 2.362 2.027 1.288", "H 2.427 -0.376 1.655", "H -0.838 -2.330 -1.301", "H -0.521 2.823 -0.521", "H 2.110 -0.968 -1.441", "H 0.641 -2.204 -0.586", "H 2.643 -1.726 -0.211", "H -0.734 -1.766 0.221", "H -1.361 -0.970 -2.603", "H -2.442 -2.092 -2.610"], "intermediate 1": ["O -1.531 -0.695 1.055", "Si -0.982 0.818 1.503", "O -1.500 2.204 0.736", "F -2.056 0.963 2.775", "O 0.367 0.896 2.424", "Si 2.007 0.940 2.236", "O 1.465 0.879 -2.073", "S 0.201 1.153 -1.434", "O 0.127 2.718 -1.247", "O 0.210 0.606 -0.040", "O -0.978 0.736 -2.165", "O 2.084 -1.849 -0.973", "O -0.361 -2.488 -0.425", "O -1.471 -1.985 -2.668", "H -2.221 -1.065 1.627", "H -2.191 2.713 1.186", "H 2.577 1.141 3.589", "H 2.414 2.065 1.362", "H 2.513 -0.336 1.680", "H -0.840 -2.370 -1.331", "H -0.556 2.877 -0.530", "H 2.078 -0.967 -1.392", "H 0.620 -2.238 -0.587", "H 2.618 -1.736 -0.169", "H -0.772 -1.794 0.192", "H -1.403 -1.006 -2.626", "H -2.421 -2.180 -2.703"], "saddle 2": ["O 1.506 0.644 0.704", "Si 0.709 -0.687 1.356", "O 0.410 -0.839 2.977", "F 2.157 -1.562 1.438", "O -0.833 0.258 1.219", "Si -1.521 1.257 2.375", "O 1.428 -1.618 -1.665", "S 0.335 -2.420 -1.110", "O 0.671 -3.815 -0.917", "O 0.001 -1.825 0.311", "O -0.922 -2.219 -1.849", "O 0.704 0.631 -3.015", "O -2.070 -0.055 -0.838", "O 0.577 2.181 -1.083", "H 2.457 0.520 0.561", "H 1.100 -1.291 3.484", "H -2.466 2.123 1.632", "H -0.472 2.078 3.016", "H -2.261 0.473 3.387", "H -1.918 0.694 -1.439", "H -1.713 -0.873 -1.299", "H 1.005 -0.217 -2.600", "H 1.397 0.882 -3.647", "H -1.459 0.112 0.158", "H 0.608 1.555 -1.950", "H -0.350 2.417 -0.900", "H 0.919 1.596 -0.302"], "intermediate 2": ["O 1.468 0.833 0.601", "Si 0.899 -0.571 1.303", "O 0.727 -0.738 2.932", "F 2.367 -1.364 1.224", "O -0.789 0.328 1.435", "Si -1.497 1.020 2.817", "O 1.506 -1.616 -1.704", "S 0.321 -2.267 -1.146", "O 0.486 -3.691 -0.930", "O 0.080 -1.636 0.294", "O -0.904 -1.920 -1.872", "O 1.363 0.648 -3.207", "O -1.917 0.416 -0.902", "O 0.173 1.923 -1.400", "H 2.405 0.801 0.352", "H 1.471 -1.147 3.399", "H -2.622 1.817 2.281", "H -0.498 1.885 3.472", "H -1.995 -0.035 3.718", "H -1.716 -0.450 -1.340", "H -2.865 0.592 -1.013", "H 0.837 0.509 -4.011", "H 1.415 -0.234 -2.760", "H -1.316 0.365 0.567", "H 0.646 1.449 -2.211", "H -0.727 1.481 -1.315", "H 0.683 1.604 -0.586"], "saddle 3": ["O 1.857 0.307 0.992", "Si 1.081 -1.108 1.349", "O 0.575 -1.463 2.853", "F 2.378 -2.105 1.332", "O -0.647 0.288 1.339", "Si -0.631 1.869 1.906", "O 1.481 -1.476 -1.919", "S 0.460 -2.356 -1.338", "O 0.911 -3.719 -1.177", "O 0.179 -1.780 0.128", "O -0.842 -2.221 -1.979", "O 1.386 1.112 -1.535", "O -2.229 -0.154 -0.750", "O -0.936 1.933 -1.886", "H 2.827 0.268 1.044", "H -0.266 -1.081 3.144", "H 0.072 1.833 3.205", "H -2.036 2.305 2.074", "H 0.062 2.772 0.962", "H -1.901 -0.952 -1.224", "H -3.188 -0.260 -0.650", "H 1.553 1.043 -0.554", "H 1.411 0.152 -1.839", "H -1.287 0.074 0.597", "H 0.394 1.476 -1.691", "H -1.137 2.026 -2.831", "H -1.528 1.213 -1.548"], "the products' complex": ["O 1.534 0.625 0.721", "Si 0.444 0.245 1.853", "O -0.541 1.461 2.200", "F 1.195 -0.116 3.216", "O 1.868 -1.276 -1.094", "Si 2.686 -2.725 -0.974", "O -2.645 -1.026 0.716", "S -1.381 -1.631 0.341", "O -0.847 -1.073 -0.918", "O -0.325 -1.171 1.468", "O -1.335 -3.069 0.391", "O 0.931 2.558 -1.152", "O -2.695 1.801 0.596", "O -1.302 1.481 -1.577", "H 1.816 -0.076 0.067", "H -1.321 1.698 1.635", "H 4.096 -2.364 -0.711", "H 2.570 -3.487 -2.241", "H 2.143 -3.538 0.141", "H -3.046 0.891 0.690", "H -3.432 2.412 0.753", "H 0.856 3.456 -0.790", "H 1.262 1.996 -0.413", "H 0.895 -1.297 -1.251", "H -0.384 1.971 -1.426", "H -1.132 0.505 -1.430", "H -1.908 1.748 -0.811"]}, "run_times": ["search by a learned potential (OrbMol-v2) plus a model of solvation (27 atoms): 635 s on 32 vCPUs (AMD EPYC).", "convergence of saddles, with the descents to their ends, by B3LYP-D4 in C-PCM water, in PySCF, 5 runs (27 atoms): 635 to 1,112 s each on 16 vCPUs (AMD EPYC, Intel Xeon).", "relaxation of the lowest candidates by B3LYP-D4 in C-PCM water, in PySCF, 4 runs (27 atoms): 498 to 598 s each on 16 vCPUs (AMD EPYC).", "vibrations by B3LYP-D4 in C-PCM water, in PySCF, 7 runs (27 atoms): 601 to 855 s each on 32 vCPUs (AMD EPYC, Intel Xeon).", "search by a learned potential (OrbMol-v2) plus a model of solvation, 3 runs (11 to 16 atoms): 89 to 403 s each on 16 vCPUs (AMD EPYC).", "relaxation of the lowest candidates by B3LYP-D4 in C-PCM water, in PySCF, 5 runs (6 to 16 atoms): 17 to 236 s each on 4 vCPUs (AMD EPYC).", "vibrations by B3LYP-D4 in C-PCM water, in PySCF, 3 runs (6 to 11 atoms): 21 to 245 s each on 4 vCPUs (AMD EPYC).", "vibrations by B3LYP-D4 in C-PCM water, in PySCF, 2 runs (12 to 16 atoms): 108 to 191 s each on 16 vCPUs (AMD EPYC, Intel Xeon).", "search by a learned potential (OrbMol-v2) plus a model of solvation, 2 runs (6 to 7 atoms): 18 to 141 s each on 4 vCPUs (AMD EPYC).", "def2-TZVPD single points in PySCF, in four functionals in SMD water, and in ωB97M-V also in C-PCM and a vacuum, 7 runs (27 atoms): 593 to 816 s each on 8 vCPUs (AMD EPYC).", "def2-TZVPD single points in PySCF, in four functionals in SMD water, and in ωB97M-V also in C-PCM and a vacuum, 5 runs (6 to 16 atoms): 39 to 279 s each on 4 vCPUs (AMD EPYC)."]}